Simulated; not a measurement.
{"formula": "Sc2AlB6", "space_group": "P6/mmm", "property": "orbital make-up of the electronic states", "method": {"name": "r²SCAN, with Löwdin's projections of the states", "program": "our DFT code", "known_error": "In our tests on 61 crystals, our DFT code and VASP agreed within 0.05 eV on a centre and 1 point on a share nine times in ten, but another choice of orbitals often changes a share by 10 to 60% of itself, and typically moves a centre by 0.1 eV, or by 0.3 for an early metal's d and 0.7 for a metal's p."}, "notes": ["Our DFT code projects the states on free atoms' orbitals, made orthogonal by Löwdin's method, and our own script averages over energy, so counts and shares are approximate.", "A shell's centre is the mean energy of the middle 80% of its filled states, over all its element's atoms, and its marks are the means around their 10% and 90% points. Its count includes its share of the bonds, so a formally empty shell has one too.", "Energies are from the Fermi level, and states are counted down to −17 eV. A shell may have gaps between its marks, so its centre is a mean and needn't be a level. Weight in a distant band can pull a mark far out, and the centre too.", "Densities of states are of both spins, and are converged to about 5%, except beside narrow peaks and in dips. Those at the Fermi level are averaged over about 0.1 eV, so beside a steep edge they take in its tail.", "The rest of the states lies in shells that aren't named, such as most elements' outer s, or in no orbital, as between the atoms. Most metals' empty p shells aren't projected on, so their neighbours' counts and shares take in part of that weight.", "The d shell of Sc is wide enough to take in part of the neighbours' states, so its weight in the filled states and at the Fermi level can be too high."], "caution": "The crystal's structure or ground state is in some doubt; see the notes after the results.", "structure": {"cell": {"a": 5.351, "c": 3.43}, "sites": [["Sc", "2c", "1/3", "2/3", 0], ["Al", "1a", 0, 0, 0], ["B", "6k", 0.3324, 0, 0.5]], "relaxed_in": "r²SCAN", "starting_structure": "a calculated one from the Alexandria database"}, "values": {"filled_shells": {"Sc 3d": {"electrons_per_atom": 1.9, "centre_eV": -3.15, "lower_mark_eV": -8.7, "upper_mark_eV": -0.4}, "Al 3p": {"electrons_per_atom": 1.4, "centre_eV": -6.69, "lower_mark_eV": -12.1, "upper_mark_eV": -2.8}, "B 2p": {"electrons_per_atom": 2.6, "centre_eV": -4.42, "lower_mark_eV": -9.2, "upper_mark_eV": -1.4}}, "states_at_the_fermi_level_per_eV_per_atom": 0.23, "mean_states_per_eV_per_atom_in_ranges_from_the_fermi_level": {"−1.5 to 0 eV": 0.21, "−0.3 to 0 eV": 0.25, "0 to 0.3 eV": 0.17, "0 to 1.5 eV": 0.18}, "shares_at_the_fermi_level_percent": {"Sc 3d": 58, "B 2p": 29, "Al 3p": 3, "the rest": 10}, "states_at_the_fermi_level_per_eV_per_atom_of_its_element": {"Sc 3d": 0.6, "Al 3p": 0.06, "B 2p": 0.1}}, "ground_state": {"method": "r²SCAN", "program": "our DFT code", "energy_above_hull_meV_per_atom": 62, "magnetic_order": "none"}, "notes_on_the_results": {"notes": ["Within 1.5 eV of the Fermi level the density of states, per eV and atom and averaged over about 0.1 eV, is highest (0.28) at the lower end of that range. Within 1.5 eV of the Fermi level it is lowest (0.14) at the upper end of that range.", "The remaining notes are on the crystal's structure and ground state.", "The crystal lies 62 meV per atom above another structure of this formula, one from OQMD in space group Pbam."]}, "run_times": {"this_property": ["Our DFT code, r²SCAN single point with density of states (9 atoms, 640 k-points, 3,724-point k-mesh for the density of states): 28 s on 4 vCPUs (Intel Xeon)."]}}